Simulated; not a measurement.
{"formula": "TiVO4", "space_group": "I4_1md", "property": "piezoelectric response", "method": {"name": "r²SCAN+U (U = 1.4 eV on Ti and 1 eV on V), from the Berry phases and stresses of strained cells, the Born charges and the vibrations at Γ, at 0 K", "program": "dft", "known_error": "In our tests of r²SCAN on three crystals like wurtzite, d₃₃ was 2 to 20% from the measured one, and a soft crystal's coefficients, or those whose electrons' and atoms' parts largely cancel, can be much further off; none of those tests was on a magnet."}, "notes": ["The remaining notes are on the crystal's structure and ground state.", "r²SCAN+U can choose the wrong magnetic order, or give one to a crystal that really has none.", "A U can give moments to a compound with one d electron that really has none, as it does the metal SrVO₃, and VO₂, whose ions really pair."], "caution": "Some of these results are doubtful; see the notes after them.", "structure": {"cell": {"a": 6.401, "c": 5.936}, "sites": [["Ti", "4a", 0, 0, 0], ["V", "4a", 0, 0, 0.4961], ["O", "8b", 0, 0.1953, 0.2466], ["O", "8b", 0, 0.2046, 0.7482]], "relaxed_in": "r²SCAN+U (U = 1.4 eV on Ti and 1 eV on V)", "starting_structure": "a calculated one from the Alexandria database"}, "values": {"largest_longitudinal_e_C_per_m2": null, "largest_longitudinal_d_pC_per_N": null, "largest_shear_d_pC_per_N": null, "size_of_hydrostatic_d_pC_per_N": null, "largest_longitudinal_g_mV_m_per_N": null, "largest_thickness_coupling_k2_percent": null, "largest_shear_thickness_coupling_k2_percent": null, "largest_clamped_film_e31f_C_per_m2": null, "largest_harvesting_figure_GPa": null, "e_C_per_m2": null, "d_pC_per_N": null}, "ground_state": {"method": "r²SCAN+U", "program": "dft", "energy_above_hull_meV_per_atom": 21, "magnetic_order": "ferromagnetic", "kind_of_order_is_decided_in_this_method": false}, "notes_on_the_results": {"notes": ["No reliable coefficients were found. The lowest vibration at Γ has a frequency of 38i cm⁻¹, which is within its error of zero, so the calculation can't tell whether the crystal would distort. That vibration's kinetic energy is 49% O, 34% Ti and 17% V.", "The remaining notes are on the crystal's structure and ground state.", "Another structure of this formula, one from Alexandria in space group C2/m, lies 16 meV per atom below the crystal.", "The magnetic order is undecided, since the lowest states are too close to rank with confidence.", "The gap depends on the order: in r²SCAN+U and on the same k-points, another state, with opposed spins and no net moment, has a gap that is 0.22 eV wider."]}, "run_times": {"this_property": ["r²SCAN+U finite-difference Γ-point phonons with their ground state, 2 runs (12 atoms, spin-polarised): 4.0 min (7×7×7 k-mesh) and 9.5 min (11×11×11 k-mesh) on 16 vCPUs (AMD EPYC).", "r²SCAN+U single point with Berry-phase polarisation, 5 runs (12 atoms, 7×7×7 k-mesh, spin-polarised): 33 to 37 s each on 4 vCPUs (AMD EPYC), summing to 2.9 min.", "r²SCAN+U single point with Berry-phase polarisation, 10 runs (12 atoms, 7×7×7 k-mesh, spin-polarised): 22 to 40 s each on 16 vCPUs (AMD EPYC), summing to 4.9 min.", "HSE06 single point (12 atoms, 4×4×4 k-mesh, spin-polarised): 55 s on 16 vCPUs (AMD EPYC).", "HSE06 DFPT permittivity and Born charges with their ground state (12 atoms, 4×4×4 k-mesh, further k-points of its own for the field's response, spin-polarised): 3.6 min on 16 vCPUs (AMD EPYC).", "Together these used 6.3 vCPU-hours."]}}